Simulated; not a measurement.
{"formula": "AgPd(CO3)2", "space_group": "P-1", "property": "magnetic ordering temperature, exchange couplings and magnons", "method": {"name": "r²SCAN fit to collinear orders' energies, with a classical Monte Carlo", "program": "The DFT code and UppASD 6.0.2", "known_error": "On insulators in our tests, it came within a quarter of the measured ordering temperature for 8 of 17, and was mostly too high."}, "notes": ["These values belong to the calculated collinear order, which may well not be the real one, and another order would have others.", "The couplings are from the energies of collinear orders, with the relaxed crystal held. 21 runs were made, in cells of up to 40 atoms. The k-meshes have 40 to 90 points.", "The Curie–Weiss temperature is much rougher than an ordering temperature, and can have the wrong sign where couplings compete.", "A coupling's neighbours are the number of such pairs that an atom of its first site has, on average.", "With the same couplings, quantum spins S would have mean-field and Curie–Weiss temperatures (S + 1)/S times as large as these classical ones.", "The remaining notes are on the crystal's structure and ground state.", "r²SCAN can choose the wrong magnetic order, or give one to a crystal that really has none."], "caution": "Some of these results are doubtful; see the notes after them.", "values": {"neel_temperature_K": null, "mean_field_temperature_K": null, "curie_weiss_temperature_K": 0.36, "model_keeps_the_order": null, "magnon_bandwidth_meV": null, "mean_spins_with_what_they_induce_μB": {"Pd": 1.0}, "chief_couplings": [{"pair": "Pd–Pd", "distance_Å": 4.71, "neighbours": 2, "spins": "opposed", "J_meV": -0.35}, {"pair": "Pd–Pd", "distance_Å": 4.87, "neighbours": 2, "spins": "opposed", "J_meV": 0.1}, {"pair": "Pd–Pd", "distance_Å": 4.9, "neighbours": 2, "spins": "parallel", "J_meV": 0.53}, {"pair": "Pd–Pd", "distance_Å": 6.23, "neighbours": 2, "spins": "parallel", "J_meV": -0.11}, {"pair": "Pd–Pd", "distance_Å": 6.33, "neighbours": 2, "spins": "opposed", "J_meV": -0.12}]}, "structure": {"cell": {"a": 4.706, "b": 4.871, "c": 6.176, "alpha": 90.59, "beta": 111.68, "gamma": 118.52}, "sites": [["Ag", "1a", 0, 0, 0], ["Pd", "1g", 0, 0.5, 0.5], ["C", "2i", 0.4827, 0.2512, 0.7128], ["O", "2i", 0.2176, 0.2694, 0.7149], ["O", "2i", 0.2491, 0.4922, 0.2918], ["O", "2i", 0.4815, 0.9921, 0.7298]], "relaxed_in": "r²SCAN", "starting_structure": "a calculated one from the Alexandria database"}, "ground_state": {"method": "r²SCAN", "program": "dft", "energy_above_hull_meV_per_atom": 34, "magnetic_order": "antiferromagnetic", "kind_of_order_is_decided_in_this_method": false}, "notes_on_the_results": {"notes": ["They are fitted to E = −Σ J e·e over pairs of unit vectors, so a positive J favours parallel spins. There are 7 couplings, out to 7.8 Å, which take in those of longer bonds. Of the couplings, 2 are too small to tell from none, and taken as none. The fit misses the energies by 0.08 meV per spin, where those energies span 1.7 meV per spin. So large a misfit could hide weak couplings that matter, so the results are rough.", "All of one atom's couplings add up to: Pd +1.58 meV. In such a sum each counts as positive where it favours this order. In the model, parallel spins lie 0.74 meV per spin above this order, with the structure held.", "Cooled in UppASD, the model ends in a spiral or canted state, 0.04 meV per spin below this order. That gain is 4.8% of the cooled state's energy. In that state the Pd–Pd pairs at 6.23 Å that are parallel in this order have a mean cosine of −0.31, and the Pd–Pd pairs at 6.33 Å that are opposed in this order have a mean cosine of −0.56. The gain is under twice what the fit misses its own energies by, so it doesn't show which state is really lower.", "In a classical Monte Carlo (UppASD) the cooled state orders at 3.3 K, against 6.4 K in mean field. Since that state isn't the collinear order that was calculated, neither of its temperatures is given as a value.", "The remaining notes are on the crystal's structure and ground state.", "The crystal's relaxation began in space group R-3 with 10 atoms in the primitive cell, and didn't keep that symmetry.", "The magnetic order is undecided, since the lowest states are too close to rank with confidence.", "Without a U, the gap in r²SCAN of a compound with moments on an open d shell can be several times too narrow."]}, "run_times": {"this_property": ["r²SCAN single point, 21 runs (spin-polarised): from 13 s (20 atoms, 90 k-points) to 37 s (40 atoms, 48 k-points) on 16 vCPUs (AMD EPYC), summing to 8.8 min.", "UppASD, classical Heisenberg Monte Carlo temperature scan with the model's ground state (2 spins and 10 couplings per cell, supercells of some thousands of spins): 31 s on 16 vCPUs (AMD EPYC).", "Together these used 2.5 vCPU-hours."]}}